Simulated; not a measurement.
{"formula": "CaIrSn", "space_group": "P4/nmm", "property": "Bader charges", "method": {"name": "r²SCAN+rVV10, with Bader's analysis of the density", "program": "our DFT code", "known_error": "In our tests on over 100 crystals, our DFT code's and VASP's mean charges of an element differed by 0.01 e in the median, and by about 0.3 e at most, in perchlorates, where our DFT code's match a calculation with all the electrons."}, "notes": ["A Bader charge is not an oxidation state: in a salt it's usually smaller, and in an alloy it also counts how the atoms share the space.", "Our own script averages the atoms' charges, and gives any maximum of the density on a bond between two like atoms of a non-metal or metalloid to those atoms.", "Electrons between the atoms, as in an electride, count as an atom's unless the density has a maximum there.", "The values leave out spin–orbit coupling."], "caution": "The crystal's structure or ground state is in some doubt; see the notes after the results.", "values": {"mean_charges_e": {"Ca": 1.36, "Ir": -1.15, "Sn": -0.21}, "mean_basin_volumes_Å3": {"Ca": 14.6, "Ir": 23.2, "Sn": 30.5}}, "structure": {"origin_choice": 2, "cell": {"a": 4.4, "c": 7.059}, "sites": [["Ca", "2c", 0.25, 0.25, 0.3074], ["Ir", "2a", 0.75, 0.25, 0], ["Sn", "2c", 0.25, 0.25, 0.7835]], "relaxed_in": "r²SCAN+rVV10", "starting_structure": "a guess, made by putting other elements into a known structure and scaling its cell"}, "ground_state": {"method": "r²SCAN+rVV10", "program": "our DFT code", "energy_above_hull_meV_per_atom": 28, "magnetic_order": "none"}, "notes_on_the_results": {"notes": ["The remaining notes are on the crystal's structure and ground state.", "The crystal's relaxation moved far from the starting structure.", "The crystal's strongest bonds, judged by their lengths, formed layers before its relaxation, and now form a three-dimensional network.", "The crystal lies 28 meV per atom above another structure of this formula, one from OQMD in space group Pnma."]}, "run_times": {"this_property": ["Our DFT code, r²SCAN+rVV10 single point with Bader charges (6 atoms, 640 k-points): 34 s on 4 vCPUs (Intel Xeon)."]}}